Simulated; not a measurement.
{"formula": "Hf3Cu2In3", "space_group": "P-62m", "property": "plasma frequency and Fermi velocity", "method": {"name": "r²SCAN", "program": "The DFT code and BoltzTraP2 26.3.1", "known_error": "In our tests on 28 metals, its plasma frequencies missed the measured ones by 13% in the median and were mostly too high, most of all in the magnets Fe and FeSn, at 1.7 and 2.6 times the measured."}, "notes": ["BoltzTraP2 interpolated the bands from 132 irreducible k-points. The sums over the Fermi surface are at 300 K, without spin–orbit coupling. The plasma frequency is Drude's, unscreened. All electrons are taken to have one mean free path λ, which isn't calculated. Correlations that make electrons heavier are left out."], "structure": {"cell": {"a": 7.337, "c": 3.272}, "sites": [["Hf", "3f", 0.4121, 0, 0], ["Cu", "2d", "1/3", "2/3", 0.5], ["In", "3g", 0.761, 0, 0.5]], "relaxed_in": "r²SCAN", "starting_structure": "a calculated one from the Alexandria database"}, "values": {"plasma_frequency_eV": 2.61, "rms_fermi_velocity_1e5_m_per_s": 2.91, "resistivity_times_mean_free_path_1e-16_ohm_m2": 23.3, "lowest_plasma_frequency_eV": 2.43, "highest_plasma_frequency_eV": 2.93, "resistivity_times_mean_free_path_along_best_axis_1e-16_ohm_m2": 20.7, "resistivity_times_mean_free_path_along_worst_axis_1e-16_ohm_m2": 24.8}, "ground_state": {"method": "r²SCAN", "program": "dft", "energy_above_hull_meV_per_atom": 35, "magnetic_order": "none"}, "notes_on_the_results": {"notes": ["The plasma frequency is 2.43 eV in the ab plane and 2.93 along c, with a root mean square of 2.61. On their own k-mesh, these sums have 0.58 states per eV and atom at the Fermi level.", "The resistivity times λ is 24.8 × 10⁻¹⁶ Ω m² in the ab plane and 20.7 along c, with a harmonic mean of 23.3."]}, "run_times": {"this_property": ["r²SCAN single point with band energies, 2 runs (8 atoms, 324 k-points): 31 s (bands at 64 k-points) and 38 s (bands at 132 k-points) on 4 vCPUs (AMD EPYC).", "r²SCAN single point with band energies (8 atoms, 324 k-points, bands at 320 k-points): 32 s on 16 vCPUs (AMD EPYC).", "BoltzTraP2, band interpolation and Boltzmann transport, 2 runs (8 atoms, 7 bands): 4 s (64 irreducible k-points) and 4 s (132 irreducible k-points) on 4 vCPUs (AMD EPYC).", "Together these used 14 vCPU-minutes."]}}